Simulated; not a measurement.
{"formula": "InCrF3", "space_group": "P-1", "property": "refractive index and optical absorption", "method": {"name": "r²SCAN+U+rVV10 by independent particles, moved to HSE06's gap, without excitons, local fields, phonons or spin–orbit coupling", "program": "dft", "known_error": "We have no test on magnets, and in our tests on 54 other crystals with direct gaps over 1.2 eV, it missed the refractive index measured below the gap by 3% on average."}, "notes": ["Those differ slightly, which adds to the error of any difference between the runs, and can by itself fail a check.", "In a magnet one shift for all transitions is crude, and those within an ion's own shell, which colour many such crystals, are missing.", "Spin–orbit coupling, which is left out, may change the gap and this spectrum.", "The onsets share the error of HSE06's gap. In our tests on 44 magnetic insulators of 3d metals, HSE06 missed the measured gap, mostly an edge of absorption, by 0.7 eV on average, and was usually too wide.", "Coordinates of k are in the reciprocal axes of the conventional cell.", "The remaining notes are on the crystal's structure and ground state.", "In our tests on five chlorides and bromides, the gap in r²SCAN with a U was up to 1.5 eV too narrow. We have tested no fluoride, whose gap may be several eV too narrow.", "r²SCAN+U+rVV10 can choose the wrong magnetic order, or give one to a crystal that really has none."], "caution": "The crystal's structure or ground state is in some doubt; see the notes after the results.", "values": {"refractive_index_at_long_wavelengths": 2.44, "electronic_permittivity": 6.38, "refractive_index_at_589_nm": 4.56, "refractive_index_at_589_nm_by_polarisation": {"at 43° from a": 1.99, "at 44° from c": 2.62, "at 34° from b": 9.07}, "birefringence_at_long_wavelengths": 1.51, "birefringence_at_589_nm": 7.08, "abbe_number": null, "onset_of_direct_absorption_at_1_per_μm_eV": 2.11, "onset_above_band_gap_eV": 0.4, "onset_of_direct_absorption_at_10_per_μm_eV": 2.12, "direct_absorption_at_589_nm_per_μm": 0, "efficiency_of_an_ideal_solar_cell_0.5_μm_thick_by_direct_absorption_percent": 15.8}, "structure": {"cell": {"a": 4.99, "b": 5.039, "c": 6.471, "alpha": 74.56, "beta": 85.32, "gamma": 80.86}, "sites": [["In", "2i", 0.1441, 0.2392, 0.3847], ["Cr", "2i", 0.4194, 0.7139, 0.1267], ["F", "2i", 0.2324, 0.0919, 0.0508], ["F", "2i", 0.3451, 0.6442, 0.8508], ["F", "2i", 0.497, 0.8015, 0.3855]], "relaxed_in": "r²SCAN+U+rVV10 (U = 1 eV on Cr)", "starting_structure": "a calculated one from the Alexandria database"}, "ground_state": {"method": "r²SCAN+U+rVV10", "program": "dft", "energy_above_hull_meV_per_atom": 154, "magnetic_order": "antiferromagnetic"}, "notes_on_the_results": {"notes": ["Every transition is moved up by 0.43 eV, which makes the least direct gap 2.11 eV, as in HSE06. The band gap in HSE06 is 1.71 eV, and without phonons nothing is absorbed between the two.", "The transition across r²SCAN+U+rVV10's least direct gap, at a point near k = (0.36, −0.08, 0.19), is allowed: its Kane energy 2|p|²/m is 2.01 eV, as a mean over polarisations.", "The polarisations' onsets lie close together: their spread, from where one reaches 1 per μm to where all do, is 0.03 eV.", "Up to 9 eV, the mean ε₂, smoothed, has 5 peaks, of which the lowest in energy and the most prominent are 22 at 2.3 eV, 3.0 at 4.1 eV, 3.1 at 5.0 eV and 3.1 at 8.2 eV.", "The mean index doesn't rise from 656 nm to 486, where it is 3.24 and 2.30, so it has no Abbe number.", "The mean indices, the absorption, its onsets and the efficiency are from n and k averaged over the three principal polarisations, whose permittivities are the eigenvalues of the complex tensor. The electronic permittivity is the mean of those eigenvalues in the static limit, and so needn't be the mean index squared.", "Sunlight (AM1.5G) offers 22.3 mA/cm² above the band gap of 1.71 eV, of which a film 500 nm thick on a mirror, with no reflection at its front, absorbs 12.3 by direct transitions. With only the radiative loss of a perfect absorber with that gap, a film's efficiency would be 15.8%. With so indirect a gap a real film also absorbs with a phonon's help, as silicon does, and could be far more efficient.", "The remaining notes are on the crystal's structure and ground state.", "The crystal's relaxation began in space group C2/m with 10 atoms in the primitive cell, and didn't keep that symmetry.", "The pattern of the opposed spins is in doubt, since the order that was lowest in rougher runs seems to lack a change of structure by which the ground state gained."]}, "run_times": {"this_property": ["HSE06 single point with band energies (10 atoms, 48 k-points, bands at 8 k-points, spin-polarised): 44 s on 16 vCPUs (AMD EPYC).", "PBEsol+U single point, 2 runs (10 atoms, 18 k-points, spin-polarised): 7 to 8 s each on 4 vCPUs (AMD EPYC).", "PBEsol+U search for the lowest filling of the orbitals (10 atoms, 18 k-points, spin-polarised, light settings): 7 s on 4 vCPUs (AMD EPYC).", "HSE06 single point with band energies (10 atoms, 48 k-points, bands at 8 k-points, spin-polarised): 5.0 min on 16 vCPUs (AMD EPYC).", "r²SCAN+U+rVV10 single point with independent-particle optics, 2 runs (10 atoms, 280 k-points, spin-polarised): 77 s (1 k-point for the optics, 26 empty bands) and 9.4 min (43 empty bands) on 16 vCPUs (AMD EPYC).", "Together these used 4.4 vCPU-hours."]}}